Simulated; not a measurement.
{"series": "added I, on bare Ge(100), with buckled dimers (p(2×2))", "what_changes": "the coverage", "about": "These values are gathered from the members' own records, and the series may have further members that aren't given here. A pair of members is compared in the methods that have both. The methods disagree on it if two put it in opposite orders, each by more than any stated margin, and it's otherwise too close to tell if one is within that margin. Signs are counted likewise. A percentage is null where the mean size is within the margin. Agreement between methods doesn't show that they're right.", "quantities": [{"quantity": "the mean energy of 1/2 I₂(g) → I(surface), in eV", "methods_and_checks": ["r²SCAN+rVV10, on the lowest structures that a search on learned potentials and DFT's relaxations found. A mean or a change counts from the starting surface. RPBE, rev-vdW-DF2 and HSE06 are single points on the r²SCAN+rVV10 structures and lattice, and of those only rev-vdW-DF2 has dispersion. The cell keeps the untreated lattice, so a modified layer can be strained. Energies have no zero-point, thermal or spin–orbit terms, and none is a barrier. Against measurements, r²SCAN+rVV10 overbound atoms on metals by a mean 12% of their bonds (28% for halogens), where RPBE erred by 5%, and its shifts of levels were off by 38%. Both missed our marks. No binding energy was checked on a semiconductor."], "members": [{"member": "1.6 per nm², or 1/4 for each (1×1) cell of the unreconstructed face", "note": "The added atoms lie on the surface, and break none of its back bonds.", "r²SCAN+rVV10": -1.69, "RPBE": -1.19, "rev-vdW-DF2": -1.48, "HSE06": -1.48}, {"member": "3.1 per nm², or 1/2 for each (1×1) cell of the unreconstructed face", "note": "The added atoms lie on the surface, and break none of its back bonds.", "r²SCAN+rVV10": -1.68, "RPBE": -1.16, "rev-vdW-DF2": -1.47, "HSE06": -1.46}, {"member": "4.7 per nm², or 3/4 for each (1×1) cell of the unreconstructed face", "note": "The added atoms lie on the surface, and break none of its back bonds.", "r²SCAN+rVV10": -1.65, "RPBE": -1.07, "rev-vdW-DF2": -1.42, "HSE06": -1.41}, {"member": "6.3 per nm², or 1 for each (1×1) cell of the unreconstructed face", "note": "The added atoms lie on the surface, and break none of its back bonds.", "r²SCAN+rVV10": -1.6, "RPBE": -0.96, "rev-vdW-DF2": -1.37, "HSE06": -1.33}, {"member": "7.8 per nm², or 5/4 for each (1×1) cell of the unreconstructed face", "note": "Back bonds broken in the cell: 6. Added atoms that lie beneath a neighbour: 0. Atoms other than H, N, O, S and halogens that lie over 1.2 Å from the starting places that they best match: 3 Ge (up to 4.6 Å; 2 lifted by over 1.5 Å, and at most 2.2). New bonds among the surface's own atoms: 3 Ge–Ge.", "r²SCAN+rVV10": -1.29, "RPBE": -0.73, "rev-vdW-DF2": -1.16, "HSE06": -1.01}, {"member": "9.4 per nm², or 3/2 for each (1×1) cell of the unreconstructed face", "note": "Back bonds broken in the cell: 8. Added atoms that lie beneath a neighbour: 0. Atoms other than H, N, O, S and halogens that lie over 1.2 Å from the starting places that they best match: 5 Ge (up to 5.3 Å; 4 lifted by over 1.5 Å, and at most 3.6). New bonds among the surface's own atoms: 5 Ge–Ge.", "r²SCAN+rVV10": -1.15, "RPBE": -0.65, "rev-vdW-DF2": -1.05, "HSE06": -0.89}, {"member": "12.5 per nm², or 2 for each (1×1) cell of the unreconstructed face", "note": "Back bonds broken in the cell: 13. Added atoms that lie beneath a neighbour: 3. Atoms other than H, N, O, S and halogens that lie over 1.2 Å from the starting places that they best match: 5 Ge (up to 7.2 Å; 5 lifted by over 1.5 Å, and at most 5.6). New bonds among the surface's own atoms: 1 Ge–Ge. DFT also reached a lower structure, which doesn't count, as an endless chain or sheet (Ge₄I₈ in the cell) had come off it. The lowest that doesn't count lies 0.15 eV a cell below this one (under 1% of the first reaction's size).", "r²SCAN+rVV10": -1.03, "RPBE": -0.6, "rev-vdW-DF2": -1.01, "HSE06": -0.77}], "agreement": {"margin": 0.03, "all methods": {"on_each_member's_sign": {"agree": 7, "disagree": 0}, "on_each_pair's_order": {"agree": 19, "disagree": 0, "too_close_to_tell": 2}}, "RPBE against r²SCAN+rVV10": {"on_each_member's_sign": {"agree": 7, "disagree": 0}, "on_each_pair's_order": {"agree": 19, "disagree": 0, "too_close_to_tell": 2}, "mean_difference": 0.533, "mean_absolute_difference_as_percent_of_the_mean_size": 37.0, "mean_absolute_difference_in_changes_between_members_as_percent_of_their_mean_size": 25.0}, "rev-vdW-DF2 against r²SCAN+rVV10": {"on_each_member's_sign": {"agree": 7, "disagree": 0}, "on_each_pair's_order": {"agree": 19, "disagree": 0, "too_close_to_tell": 2}, "mean_difference": 0.161, "mean_absolute_difference_as_percent_of_the_mean_size": 11.2, "mean_absolute_difference_in_changes_between_members_as_percent_of_their_mean_size": 28.5}, "HSE06 against r²SCAN+rVV10": {"on_each_member's_sign": {"agree": 7, "disagree": 0}, "on_each_pair's_order": {"agree": 19, "disagree": 0, "too_close_to_tell": 2}, "mean_difference": 0.249, "mean_absolute_difference_as_percent_of_the_mean_size": 17.2, "mean_absolute_difference_in_changes_between_members_as_percent_of_their_mean_size": 9.7}}}, {"quantity": "the rise of the vacuum level over the slab's inside, in eV", "methods_and_checks": [{"for": ["1.6 per nm², or 1/4 for each (1×1) cell of the unreconstructed face", "3.1 per nm², or 1/2 for each (1×1) cell of the unreconstructed face", "4.7 per nm², or 3/4 for each (1×1) cell of the unreconstructed face", "6.3 per nm², or 1 for each (1×1) cell of the unreconstructed face"], "about": "r²SCAN+rVV10, on the lowest structures that a search on learned potentials and DFT's relaxations found. A mean or a change counts from the starting surface. RPBE, rev-vdW-DF2 and HSE06 are single points on the r²SCAN+rVV10 structures and lattice, and of those only rev-vdW-DF2 has dispersion. The cell keeps the untreated lattice, so a modified layer can be strained. Energies have no zero-point, thermal or spin–orbit terms, and none is a barrier. Against measurements, r²SCAN+rVV10 overbound atoms on metals by a mean 12% of their bonds (28% for halogens), where RPBE erred by 5%, and its shifts of levels were off by 38%. Both missed our marks. No binding energy was checked on a semiconductor."}, {"for": ["7.8 per nm², or 5/4 for each (1×1) cell of the unreconstructed face", "9.4 per nm², or 3/2 for each (1×1) cell of the unreconstructed face", "12.5 per nm², or 2 for each (1×1) cell of the unreconstructed face"], "about": "r²SCAN+rVV10, on the lowest structures that a search on learned potentials and DFT's relaxations found. A mean or a change counts from the starting surface. RPBE, rev-vdW-DF2 and HSE06 are single points on the r²SCAN+rVV10 structures and lattice, and of those only rev-vdW-DF2 has dispersion. The cell keeps the untreated lattice, so a modified layer can be strained. Energies have no zero-point, thermal or spin–orbit terms, and none is a barrier. Against measurements, r²SCAN+rVV10 overbound atoms on metals by a mean 12% of their bonds (28% for halogens), where RPBE erred by 5%, and its shifts of levels were off by 38%. Both missed our marks. No binding energy was checked on a semiconductor. A rebuilt layer's shift of levels depends on the structure that its search ended in, which all the methods share. In 76 such layers a second search moved it by a mean 22% (0.24 eV) in r²SCAN+rVV10, and by up to 2 eV, with a change of sign. It moved 78 plain overlayers' shifts by a mean 4%, and seven of those by 0.05 to 0.5 eV."}], "members": [{"member": "1.6 per nm², or 1/4 for each (1×1) cell of the unreconstructed face", "r²SCAN+rVV10": 0.37, "RPBE": 0.39, "rev-vdW-DF2": 0.39, "HSE06": 0.42}, {"member": "3.1 per nm², or 1/2 for each (1×1) cell of the unreconstructed face", "r²SCAN+rVV10": 0.52, "RPBE": 0.56, "rev-vdW-DF2": 0.55, "HSE06": 0.6}, {"member": "4.7 per nm², or 3/4 for each (1×1) cell of the unreconstructed face", "r²SCAN+rVV10": 0.61, "RPBE": 0.64, "rev-vdW-DF2": 0.64, "HSE06": 0.71}, {"member": "6.3 per nm², or 1 for each (1×1) cell of the unreconstructed face", "r²SCAN+rVV10": 0.63, "RPBE": 0.65, "rev-vdW-DF2": 0.66, "HSE06": 0.74}, {"member": "7.8 per nm², or 5/4 for each (1×1) cell of the unreconstructed face", "r²SCAN+rVV10": 0.89, "RPBE": 0.9, "rev-vdW-DF2": 0.91, "HSE06": 1.02}, {"member": "9.4 per nm², or 3/2 for each (1×1) cell of the unreconstructed face", "r²SCAN+rVV10": 1.0, "RPBE": 1.02, "rev-vdW-DF2": 1.02, "HSE06": 1.15}, {"member": "12.5 per nm², or 2 for each (1×1) cell of the unreconstructed face", "r²SCAN+rVV10": 1.07, "RPBE": 1.07, "rev-vdW-DF2": 1.05, "HSE06": 1.25}], "agreement": {"margin": 0.03, "all methods": {"on_each_member's_sign": {"agree": 7, "disagree": 0}, "on_each_pair's_order": {"agree": 19, "disagree": 0, "too_close_to_tell": 2}}, "RPBE against r²SCAN+rVV10": {"on_each_member's_sign": {"agree": 7, "disagree": 0}, "on_each_pair's_order": {"agree": 20, "disagree": 0, "too_close_to_tell": 1}, "mean_difference": 0.02, "mean_absolute_difference_as_percent_of_the_mean_size": 2.8, "mean_absolute_difference_in_changes_between_members_as_percent_of_their_mean_size": 4.8}, "rev-vdW-DF2 against r²SCAN+rVV10": {"on_each_member's_sign": {"agree": 7, "disagree": 0}, "on_each_pair's_order": {"agree": 19, "disagree": 0, "too_close_to_tell": 2}, "mean_difference": 0.0186, "mean_absolute_difference_as_percent_of_the_mean_size": 3.3, "mean_absolute_difference_in_changes_between_members_as_percent_of_their_mean_size": 5.4}, "HSE06 against r²SCAN+rVV10": {"on_each_member's_sign": {"agree": 7, "disagree": 0}, "on_each_pair's_order": {"agree": 20, "disagree": 0, "too_close_to_tell": 1}, "mean_difference": 0.114, "mean_absolute_difference_as_percent_of_the_mean_size": 15.7, "mean_absolute_difference_in_changes_between_members_as_percent_of_their_mean_size": 16.8}}}, {"quantity": "the energy to take off GeI(g), in eV", "methods_and_checks": ["r²SCAN+rVV10. Each value is one local removal from the lowest structure that a search found, with ligands from within 5 Å. What stays behind was only relaxed, so a value is an upper bound, and can jump by several eV between members with the atom that was within reach and how well its hole heals. All the methods share those structures, so their agreement doesn't make such a jump a trend in etching. None has been checked against a measurement. RPBE, rev-vdW-DF2 and HSE06 are single points on the r²SCAN+rVV10 structures and lattice, and of those only rev-vdW-DF2 has dispersion. The cell keeps the untreated lattice, so a modified layer can be strained. Energies have no zero-point, thermal or spin–orbit terms, and none is a barrier."], "members": [{"member": "1.6 per nm², or 1/4 for each (1×1) cell of the unreconstructed face", "note": "Bonds cut: 3 Ge–Ge. It had 1 of its 1 ligand already.", "r²SCAN+rVV10": 4.27, "RPBE": 3.12, "rev-vdW-DF2": 3.68, "HSE06": 3.99}, {"member": "3.1 per nm², or 1/2 for each (1×1) cell of the unreconstructed face", "note": "Bonds cut: 3 Ge–Ge. It had 1 of its 1 ligand already.", "r²SCAN+rVV10": 4.37, "RPBE": 3.05, "rev-vdW-DF2": 3.65, "HSE06": 4.13}, {"member": "4.7 per nm², or 3/4 for each (1×1) cell of the unreconstructed face", "note": "Bonds cut: 3 Ge–Ge. It had 1 of its 1 ligand already. Its own record lists a doubt.", "r²SCAN+rVV10": 4.5, "RPBE": 2.91, "rev-vdW-DF2": 3.59, "HSE06": 4.32}, {"member": "6.3 per nm², or 1 for each (1×1) cell of the unreconstructed face", "note": "Bonds cut: 3 Ge–Ge. It had 1 of its 1 ligand already. Its own record lists a doubt.", "r²SCAN+rVV10": 4.21, "RPBE": 2.43, "rev-vdW-DF2": 3.33, "HSE06": 3.81}], "agreement": {"margin": 0.03, "all methods": {"on_each_member's_sign": {"agree": 4, "disagree": 0}, "on_each_pair's_order": {"agree": 3, "disagree": 3}}, "RPBE against r²SCAN+rVV10": {"on_each_member's_sign": {"agree": 4, "disagree": 0}, "on_each_pair's_order": {"agree": 3, "disagree": 3}, "mean_difference": -1.46, "mean_absolute_difference_as_percent_of_the_mean_size": 33.7, "mean_absolute_difference_in_changes_between_members_as_percent_of_their_mean_size": 222.7}, "rev-vdW-DF2 against r²SCAN+rVV10": {"on_each_member's_sign": {"agree": 4, "disagree": 0}, "on_each_pair's_order": {"agree": 3, "disagree": 2, "too_close_to_tell": 1}, "mean_difference": -0.775, "mean_absolute_difference_as_percent_of_the_mean_size": 17.9, "mean_absolute_difference_in_changes_between_members_as_percent_of_their_mean_size": 115.5}, "HSE06 against r²SCAN+rVV10": {"on_each_member's_sign": {"agree": 4, "disagree": 0}, "on_each_pair's_order": {"agree": 6, "disagree": 0}, "mean_difference": -0.275, "mean_absolute_difference_as_percent_of_the_mean_size": 6.3, "mean_absolute_difference_in_changes_between_members_as_percent_of_their_mean_size": 72.2}}}, {"quantity": "the energy to take off GeI₂(g), in eV", "methods_and_checks": ["r²SCAN+rVV10. Each value is one local removal from the lowest structure that a search found, with ligands from within 5 Å. What stays behind was only relaxed, so a value is an upper bound, and can jump by several eV between members with the atom that was within reach and how well its hole heals. All the methods share those structures, so their agreement doesn't make such a jump a trend in etching. None has been checked against a measurement. RPBE, rev-vdW-DF2 and HSE06 are single points on the r²SCAN+rVV10 structures and lattice, and of those only rev-vdW-DF2 has dispersion. The cell keeps the untreated lattice, so a modified layer can be strained. Energies have no zero-point, thermal or spin–orbit terms, and none is a barrier."], "members": [{"member": "1.6 per nm², or 1/4 for each (1×1) cell of the unreconstructed face", "note": "Bonds cut: 3 Ge–Ge and 1 Ge–I. It had 1 of its 2 ligands, and took 1 from other atoms.", "r²SCAN+rVV10": 4.22, "RPBE": 2.39, "rev-vdW-DF2": 3.25, "HSE06": 3.74}, {"member": "3.1 per nm², or 1/2 for each (1×1) cell of the unreconstructed face", "note": "Bonds cut: 3 Ge–Ge and 2 Ge–I. It had none of its 2 ligands, and took 2 from other atoms.", "r²SCAN+rVV10": 3.92, "RPBE": 2.28, "rev-vdW-DF2": 3.03, "HSE06": 3.52}, {"member": "4.7 per nm², or 3/4 for each (1×1) cell of the unreconstructed face", "note": "Bonds cut: 3 Ge–Ge and 2 Ge–I. It had none of its 2 ligands, and took 2 from other atoms.", "r²SCAN+rVV10": 3.86, "RPBE": 1.79, "rev-vdW-DF2": 2.95, "HSE06": 3.19}, {"member": "6.3 per nm², or 1 for each (1×1) cell of the unreconstructed face", "note": "Bonds cut: 3 Ge–Ge and 1 Ge–I. It had 1 of its 2 ligands, and took 1 from other atoms.", "r²SCAN+rVV10": 3.52, "RPBE": 1.06, "rev-vdW-DF2": 2.46, "HSE06": 2.76}, {"member": "7.8 per nm², or 5/4 for each (1×1) cell of the unreconstructed face", "note": "Bonds cut: 1 Ge–Ge and 1 Ge–I. It had 2 of its 2 ligands already.", "r²SCAN+rVV10": 0.99, "RPBE": -0.43, "rev-vdW-DF2": 0.72, "HSE06": 0.29}, {"member": "9.4 per nm², or 3/2 for each (1×1) cell of the unreconstructed face", "note": "Bonds cut: 1 Ge–Ge and 1 Ge–I. It had 2 of its 2 ligands already.", "r²SCAN+rVV10": 1.41, "RPBE": 0.13, "rev-vdW-DF2": 1.14, "HSE06": 0.83}], "agreement": {"margin": 0.03, "all methods": {"on_each_member's_sign": {"agree": 5, "disagree": 1}, "on_each_pair's_order": {"agree": 15, "disagree": 0}}, "RPBE against r²SCAN+rVV10": {"on_each_member's_sign": {"agree": 5, "disagree": 1}, "on_each_pair's_order": {"agree": 15, "disagree": 0}, "mean_difference": -1.78, "mean_absolute_difference_as_percent_of_the_mean_size": 59.7, "mean_absolute_difference_in_changes_between_members_as_percent_of_their_mean_size": 33.5}, "rev-vdW-DF2 against r²SCAN+rVV10": {"on_each_member's_sign": {"agree": 6, "disagree": 0}, "on_each_pair's_order": {"agree": 15, "disagree": 0}, "mean_difference": -0.728, "mean_absolute_difference_as_percent_of_the_mean_size": 24.4, "mean_absolute_difference_in_changes_between_members_as_percent_of_their_mean_size": 25.3}, "HSE06 against r²SCAN+rVV10": {"on_each_member's_sign": {"agree": 6, "disagree": 0}, "on_each_pair's_order": {"agree": 15, "disagree": 0}, "mean_difference": -0.598, "mean_absolute_difference_as_percent_of_the_mean_size": 20.0, "mean_absolute_difference_in_changes_between_members_as_percent_of_their_mean_size": 10.6}}}, {"quantity": "the energy to take off GeI₄(g), in eV", "methods_and_checks": ["r²SCAN+rVV10. Each value is one local removal from the lowest structure that a search found, with ligands from within 5 Å. What stays behind was only relaxed, so a value is an upper bound, and can jump by several eV between members with the atom that was within reach and how well its hole heals. All the methods share those structures, so their agreement doesn't make such a jump a trend in etching. None has been checked against a measurement. RPBE, rev-vdW-DF2 and HSE06 are single points on the r²SCAN+rVV10 structures and lattice, and of those only rev-vdW-DF2 has dispersion. The cell keeps the untreated lattice, so a modified layer can be strained. Energies have no zero-point, thermal or spin–orbit terms, and none is a barrier."], "members": [{"member": "4.7 per nm², or 3/4 for each (1×1) cell of the unreconstructed face", "note": "Bonds cut: 3 Ge–Ge and 3 Ge–I. It had 1 of its 4 ligands, and took 3 from other atoms. With the rest in its lowest known form it would be 5.13 eV in r²SCAN+rVV10.", "r²SCAN+rVV10": 5.49, "RPBE": 3.04, "rev-vdW-DF2": 4.56, "HSE06": 4.53}, {"member": "6.3 per nm², or 1 for each (1×1) cell of the unreconstructed face", "note": "Bonds cut: 3 Ge–Ge and 3 Ge–I. It had 1 of its 4 ligands, and took 3 from other atoms.", "r²SCAN+rVV10": 4.85, "RPBE": 1.76, "rev-vdW-DF2": 3.81, "HSE06": 3.66}, {"member": "7.8 per nm², or 5/4 for each (1×1) cell of the unreconstructed face", "note": "Bonds cut: 1 Ge–Ge and 1 Ge–I. It had 3 of its 4 ligands, and took 1 from other atoms. With the rest in its lowest known form it would be 1.65 eV in r²SCAN+rVV10.", "r²SCAN+rVV10": 2.12, "RPBE": -0.03, "rev-vdW-DF2": 1.75, "HSE06": 1.08}, {"member": "9.4 per nm², or 3/2 for each (1×1) cell of the unreconstructed face", "note": "Bonds cut: 1 Ge–Ge and 4 Ge–I. It had 2 of its 4 ligands, but by the net change it left 1 of those behind, and took 3 from other atoms. With the rest in its lowest known form it would be 0.01 eV in r²SCAN+rVV10.", "r²SCAN+rVV10": 1.39, "RPBE": -0.46, "rev-vdW-DF2": 1.31, "HSE06": 0.41}, {"member": "12.5 per nm², or 2 for each (1×1) cell of the unreconstructed face", "note": "Bonds cut: 2 Ge–I. It had 3 of its 4 ligands, and took 1 from other atoms.", "r²SCAN+rVV10": 1.64, "RPBE": -0.28, "rev-vdW-DF2": 1.86, "HSE06": 0.3}], "agreement": {"margin": 0.03, "all methods": {"on_each_member's_sign": {"agree": 2, "disagree": 2, "too_close_to_tell": 1}, "on_each_pair's_order": {"agree": 8, "disagree": 2}}, "RPBE against r²SCAN+rVV10": {"on_each_member's_sign": {"agree": 2, "disagree": 2, "too_close_to_tell": 1}, "on_each_pair's_order": {"agree": 10, "disagree": 0}, "mean_difference": -2.29, "mean_absolute_difference_as_percent_of_the_mean_size": 74.0, "mean_absolute_difference_in_changes_between_members_as_percent_of_their_mean_size": 26.4}, "rev-vdW-DF2 against r²SCAN+rVV10": {"on_each_member's_sign": {"agree": 5, "disagree": 0}, "on_each_pair's_order": {"agree": 9, "disagree": 1}, "mean_difference": -0.44, "mean_absolute_difference_as_percent_of_the_mean_size": 17.0, "mean_absolute_difference_in_changes_between_members_as_percent_of_their_mean_size": 29.5}, "HSE06 against r²SCAN+rVV10": {"on_each_member's_sign": {"agree": 5, "disagree": 0}, "on_each_pair's_order": {"agree": 9, "disagree": 1}, "mean_difference": -1.1, "mean_absolute_difference_as_percent_of_the_mean_size": 35.6, "mean_absolute_difference_in_changes_between_members_as_percent_of_their_mean_size": 8.5}}}]}